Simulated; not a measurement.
{"material": "MoNi₃ on GaP(110)", "family": "metallic compounds on III–V and II–VI semiconductors", "design": {"semiconductor": "GaP", "face": "(110)", "contact": "MoNi3"}, "name": "MoNi₃ on GaP(110)", "semiconductor": "GaP", "semiconductor_face": "(110)", "contact": "MoNi3", "contact_structure": "relaxed from COD 1522820", "contact_space_group": "Pmmn", "spin": "none, so any magnetic order is left out", "terminating_element": null, "segregated_element": null, "method": "Periodic cells of alternating semiconductor and contact, each with two interfaces and its own orientation of the contact, which takes the strain. The learned potential PET-MAD chose each cell's endings and arrangement. Our DFT code then relaxed all but the semiconductor's middle in r²SCAN (PAW, 480 eV). A barrier joins r²SCAN's Fermi level to the bulk's HSE06 band edges through the electrostatic potential in that middle, with spin–orbit coupling in the valence edge. It and the interface energy are means of the cell's two interfaces. The interface energy is against the bulk semiconductor and the strained contact, whose strain energy is the learned potential's, at the chemical potentials given, which are in the middle of any range that is left free, and against the pure element for any added atoms. That with no reservoir has each cell at the potentials that favour it least, of those that the two crystals allow. A relaxation has settled once its forces are under 0.12 eV/Å and the next step promises under 0.03 eV, or once they are under 0.35 eV/Å and two steps have gained under 0.03 eV.", "check_against_measurements": {"summary": "This method failed its comparison with measurements on such contacts. Against 47 published barriers of cleanly laid contacts on III–V crystals, nearly all pure metals and two on an antimony-covered face, it was 0.30 eV off (root mean square), and 0.19 eV too low on average. The difference between two contacts on one crystal was 0.22 eV off, which is worse than the 0.17 eV of predicting none, though the difference between two semiconductors under one metal did beat that. These compounds, the ordered alloys and interface energies are unchecked. So these values are this method's, and aren't known to be a real contact's.", "properties": {}}, "notes": ["every interface is clean and at 0 K; the search lets the outer 3 to 4 Å of each crystal mix, which for a reactive metal can take up most or all of the contact, as that may be only 11 Å thick", "the search is short and can miss the lowest arrangement, and the barriers have no image lowering or band bending", "the k-mesh is shifted to leave out the zone's centre, so states at a band's very edge aren't sampled; a negative barrier means that the Fermi level lies in the band, and its size is rough", "VASP supplied the band edges' small steps from the k-mesh to the true extrema, and the spin–orbit shift"], "caution": "Some of these results are doubtful; see the notes after them.", "electron_barrier_eV": 1.24, "hole_barrier_eV": 0.99, "hse06_band_gap_eV": 2.23, "interface_energy_J_per_m2": 0.69, "interface_energy_with_no_reservoir_J_per_m2": 0.9, "values_are": "means over the cells", "cells_without_a_result": 0, "barrier_standard_error_eV": 0.07, "barrier_standard_error_is": "from the 0.14 eV by which such a contact's cells usually scatter", "chemical_potentials_against_the_elements_eV": {"Ga": -0.53, "P": -0.53, "Mo": -0.11, "Ni": -0.04}, "cells": [{"contact_face": "(110)", "contact_strains_percent": [0.6, -3.3], "area_angstrom2": 84.0, "formula": "Ga50Mo18Ni74P52", "electron_barrier_eV": 1.36, "hole_barrier_eV": 0.87, "interface_energy_J_per_m2": 0.63, "k_mesh": [4, 4, 1], "largest_force_eV_per_angstrom": 0.074, "relaxation_settled": true, "thickest_mixed_layer_angstrom": 1.3, "contact_atoms": 92, "contact_atoms_over_3.6_angstrom_from_the_semiconductors": 43, "structure_from_the_learned_potential": {"lattice_angstrom": [[7.707, 0.0, 0.0], [0.0, 10.9, 0.0], [-2.306, -0.114, 36.343]], "species": ["Ni", "Ni", "Ni", "Ni", "Ni", "Ni", "Mo", "Mo", "Mo", "Mo", "Mo", "Mo", "Ni", "Ni", "Ni", "Ni", "Ni", "Ni", "Ni", "Ni", "Ni", "Ni", "Ni", "Ni", "P", "Ni", "Ni", "Ni", "Ni", "Ga", "P", "Ga", "P", "Ga", "Ni", "Ni", "P", "P", "P", "P", "P", "Ga", "Ga", "P", "Ga", "Ga", "Ga", "Ga", "Ga", "Ga", "P", "P", "P", "P", "Ga", "P", "Ga", "P", "Ga", "P", "Ga", "P", "Ga", "P", "Ga", "P", "Ga", "P", "Ga", "P", "Ga", "P", "Ga", "P", "Ga", "P", "Ga", "P", "Ga", "P", "Ga", "P", "Ga", "P", "Ga", "P", "Ga", "P", "Ga", "P", "Ga", "P", "Ga", "P", "Ga", "P", "Ga", "P", "Ga", "P", "Ga", "P", "Ga", "P", "Ga", "P", "Ga", "P", "Ga", "P", "P", "P", "P", "P", "Ga", "Ga", "Ga", "Ga", "Ga", "Ga", "Ga", "Ga", "P", "P", "P", "P", "Ni", "Ni", "Ga", "Ga", "Ga", "P", "Ni", "Ni", "P", "P", "Ni", "Ni", "Ni", "Ni", "Ni", "Ni", "Ni", "Ni", "Ni", "Ni", "Ni", "Ni", "Ni", "Ni", "Ni", "Ni", "Mo", "Mo", "Mo", "Mo", "Mo", "Mo", "Ni", "Ni", "Ni", "Ni", "Ni", "Ni", "Ni", "Ni", "Ni", "Ni", "Ni", "Ni", "Ni", "Ni", "Ni", "Ni", "Ni", "Ni", "Mo", "Mo", "Mo", "Mo", "Mo", "Mo", "Ni", "Ni", "Ni", "Ni", "Ni", "Ni", "Ni", "Ni", "Ni", "Ni", "Ni", "Ni"], "cartesian_positions_angstrom": [[0.977, 0.823, -15.85], [2.749, 3.789, -15.819], [0.18, 7.424, -15.801], [6.1, 4.481, -15.805], [3.553, 8.095, -15.796], [5.345, 11.032, -15.821], [3.273, 1.356, -15.147], [6.606, 2.116, -15.07], [5.865, 8.684, -14.998], [0.712, 5.046, -14.98], [1.525, 9.404, -14.966], [4.036, 5.75, -14.916], [6.352, 6.364, -14.194], [2.01, 7.028, -14.192], [4.599, 3.364, -14.189], [1.246, 2.667, -14.201], [3.838, 9.998, -14.178], [7.247, 10.716, -14.164], [6.832, 4.005, -13.447], [0.026, 8.22, -13.342], [4.275, 7.722, -13.318], [5.119, 0.994, -13.226], [2.547, 4.536, -13.202], [1.822, 0.436, -13.088], [3.282, 2.16, -12.891], [4.863, 5.278, -12.563], [5.883, 9.574, -12.56], [0.447, 5.875, -12.568], [2.213, 8.95, -12.521], [7.436, 1.679, -12.517], [0.322, 9.981, -11.991], [2.696, 6.64, -11.913], [3.929, 10.05, -11.904], [6.086, 7.28, -11.824], [5.606, 2.948, -11.532], [1.764, 2.774, -11.514], [7.637, 4.061, -11.399], [3.676, 4.031, -11.222], [5.756, 1.555, -9.806], [1.873, 1.502, -9.712], [1.945, 6.767, -9.638], [7.672, 11.014, -9.704], [3.832, 11.092, -9.699], [5.78, 6.745, -9.546], [0.004, 5.425, -9.46], [3.833, 5.414, -9.317], [5.812, 2.675, -7.718], [1.949, 8.267, -7.782], [1.927, 2.678, -7.679], [5.783, 8.242, -7.735], [3.87, 9.618, -7.808], [7.702, 9.588, -7.795], [0.019, 4.039, -7.603], [3.874, 3.993, -7.525], [0.004, -0.018, -5.793], [5.781, 6.852, -5.799], [0.004, 5.481, -5.758], [5.792, 1.334, -5.778], [3.861, -0.011, -5.795], [1.929, 6.861, -5.829], [3.855, 5.488, -5.732], [1.928, 1.326, -5.758], [1.927, 2.725, -3.854], [0.0, 9.538, -3.854], [1.927, 8.175, -3.854], [0.0, 4.088, -3.854], [5.781, 2.725, -3.854], [3.854, 9.538, -3.854], [5.781, 8.175, -3.854], [3.854, 4.088, -3.854], [3.854, 5.45, -1.927], [1.927, 1.362, -1.927], [3.854, 0.0, -1.927], [1.927, 6.812, -1.927], [0.0, 5.45, -1.927], [5.781, 1.362, -1.927], [0.0, 0.0, -1.927], [5.781, 6.812, -1.927], [5.781, 8.175, 0.0], [3.854, 4.088, 0.0], [5.781, 2.725, 0.0], [3.854, 9.538, 0.0], [1.927, 8.175, 0.0], [0.0, 4.088, 0.0], [1.927, 2.725, 0.0], [0.0, 9.538, 0.0], [0.0, 0.0, 1.927], [5.781, 6.812, 1.927], [0.0, 5.45, 1.927], [5.781, 1.362, 1.927], [3.854, 0.0, 1.927], [1.927, 6.812, 1.927], [3.854, 5.45, 1.927], [1.927, 1.362, 1.927], [1.927, 2.725, 3.854], [0.0, 9.538, 3.854], [1.927, 8.175, 3.854], [0.0, 4.088, 3.854], [5.781, 2.725, 3.854], [3.854, 9.538, 3.854], [5.781, 8.175, 3.854], [3.854, 4.088, 3.854], [3.846, 5.435, 5.79], [1.93, 1.377, 5.805], [3.868, 0.028, 5.765], [1.904, 6.77, 5.743], [-0.032, 5.426, 5.8], [5.789, 1.392, 5.815], [-0.001, 0.022, 5.738], [5.766, 6.795, 5.779], [0.006, 9.5, 7.596], [3.863, 9.499, 7.627], [3.866, 4.117, 7.758], [-0.01, 4.11, 7.783], [1.962, 8.172, 7.612], [1.95, 2.773, 7.725], [5.795, 8.156, 7.706], [5.771, 2.729, 7.79], [7.551, 0.172, 9.269], [3.739, 10.62, 9.662], [0.09, 5.566, 9.666], [3.841, 5.43, 9.74], [2.02, 6.898, 9.563], [5.793, 6.809, 9.691], [1.499, 1.705, 9.748], [5.4, 1.425, 9.774], [5.996, 10.56, 10.927], [1.806, 10.824, 10.972], [2.254, 8.189, 11.523], [5.703, 8.327, 11.561], [4.861, 4.117, 11.673], [0.623, 4.731, 11.877], [1.179, 2.321, 11.979], [5.34, 1.779, 12.066], [7.566, 0.469, 12.129], [3.238, 1.149, 12.165], [3.791, 9.837, 12.196], [6.325, 6.014, 12.212], [2.788, 5.261, 12.24], [0.189, 9.177, 12.309], [6.803, 3.655, 13.057], [0.873, 6.697, 13.085], [4.142, 7.34, 13.101], [3.382, 3.029, 13.213], [5.927, 10.376, 13.319], [1.681, 10.974, 13.355], [6.481, 7.904, 13.925], [4.703, 5.025, 13.948], [1.356, 4.249, 13.968], [2.112, 8.643, 13.958], [7.302, 1.438, 14.031], [3.961, 0.667, 14.125], [7.011, 5.589, 14.699], [2.671, 6.282, 14.732], [4.426, 9.165, 14.778], [5.27, 2.689, 14.804], [0.08, 9.88, 14.858], [1.889, 1.984, 14.892], [4.968, 6.857, 15.588], [3.221, 3.957, 15.609], [0.619, 7.543, 15.587], [7.549, 3.269, 15.633], [5.786, 0.295, 15.665], [2.403, 10.485, 15.666], [1.18, 5.198, 16.398], [3.766, 1.568, 16.468], [6.299, 8.784, 16.425], [5.504, 4.561, 16.417], [0.348, 0.921, 16.453], [2.904, 8.152, 16.42], [3.46, 5.802, 17.251], [6.036, 2.188, 17.25], [0.885, 9.406, 17.256], [1.708, 2.883, 17.261], [4.251, 10.102, 17.255], [6.83, 6.486, 17.231], [4.025, 3.47, 18.078], [6.56, 10.686, 18.06], [1.424, 7.06, 18.069], [4.773, 7.77, 18.076], [7.363, 4.178, 18.076], [2.215, 0.512, 18.074], [1.959, 4.75, 18.905], [4.531, 1.096, 18.87], [7.08, 8.345, 18.905], [5.327, 5.44, 18.902], [0.174, 1.799, 18.856], [2.758, 9.038, 18.893], [3.285, 6.679, 19.733], [5.878, 3.05, 19.714], [0.731, 10.254, 19.664], [7.612, 6.044, 19.729], [2.466, 2.421, 19.679], [5.05, 9.666, 19.725]]}, "structure_relaxed_in_r2scan": {"lattice_angstrom": [[7.707, 0.0, 0.0], [0.0, 10.9, 0.0], [-2.296, -0.114, 36.351]], "species": ["Ni", "Ni", "Ni", "Ni", "Ni", "Ni", "Mo", "Mo", "Mo", "Mo", "Mo", "Mo", "Ni", "Ni", "Ni", "Ni", "Ni", "Ni", "Ni", "Ni", "Ni", "Ni", "Ni", "Ni", "P", "Ni", "Ni", "Ni", "Ni", "Ga", "P", "Ga", "P", "Ga", "Ni", "Ni", "P", "P", "P", "P", "P", "Ga", "Ga", "P", "Ga", "Ga", "Ga", "Ga", "Ga", "Ga", "P", "P", "P", "P", "Ga", "P", "Ga", "P", "Ga", "P", "Ga", "P", "Ga", "P", "Ga", "P", "Ga", "P", "Ga", "P", "Ga", "P", "Ga", "P", "Ga", "P", "Ga", "P", "Ga", "P", "Ga", "P", "Ga", "P", "Ga", "P", "Ga", "P", "Ga", "P", "Ga", "P", "Ga", "P", "Ga", "P", "Ga", "P", "Ga", "P", "Ga", "P", "Ga", "P", "Ga", "P", "Ga", "P", "Ga", "P", "P", "P", "P", "P", "Ga", "Ga", "Ga", "Ga", "Ga", "Ga", "Ga", "Ga", "P", "P", "P", "P", "Ni", "Ni", "Ga", "Ga", "Ga", "P", "Ni", "Ni", "P", "P", "Ni", "Ni", "Ni", "Ni", "Ni", "Ni", "Ni", "Ni", "Ni", "Ni", "Ni", "Ni", "Ni", "Ni", "Ni", "Ni", "Mo", "Mo", "Mo", "Mo", "Mo", "Mo", "Ni", "Ni", "Ni", "Ni", "Ni", "Ni", "Ni", "Ni", "Ni", "Ni", "Ni", "Ni", "Ni", "Ni", "Ni", "Ni", "Ni", "Ni", "Mo", "Mo", "Mo", "Mo", "Mo", "Mo", "Ni", "Ni", "Ni", "Ni", "Ni", "Ni", "Ni", "Ni", "Ni", "Ni", "Ni", "Ni"], "cartesian_positions_angstrom": [[0.972, 0.838, -15.849], [2.761, 3.802, -15.831], [0.164, 7.438, -15.82], [6.09, 4.474, -15.794], [3.548, 8.082, -15.809], [5.33, 11.041, -15.843], [3.275, 1.365, -15.163], [6.606, 2.108, -15.067], [5.851, 8.696, -15.009], [0.702, 5.063, -14.988], [1.512, 9.403, -14.994], [4.031, 5.755, -14.915], [6.332, 6.369, -14.197], [1.997, 7.032, -14.203], [4.558, 3.332, -14.14], [1.281, 2.717, -14.182], [3.825, 9.992, -14.199], [7.216, 10.684, -14.201], [6.821, 4.01, -13.444], [0.036, 8.217, -13.34], [4.262, 7.712, -13.316], [5.136, 0.966, -13.252], [2.532, 4.62, -13.19], [1.75, 0.458, -13.184], [3.289, 2.038, -12.851], [4.864, 5.283, -12.565], [5.9, 9.564, -12.563], [0.412, 5.866, -12.586], [2.228, 9.026, -12.553], [7.426, 1.667, -12.547], [0.328, 9.993, -12.019], [2.579, 6.749, -11.892], [3.962, 10.07, -11.918], [6.075, 7.3, -11.826], [5.614, 2.97, -11.549], [1.779, 2.776, -11.538], [7.661, 4.038, -11.388], [3.66, 4.026, -11.263], [5.764, 1.564, -9.797], [1.879, 1.494, -9.705], [1.963, 6.722, -9.59], [7.673, 11.022, -9.716], [3.848, 11.1, -9.702], [5.794, 6.728, -9.557], [0.013, 5.402, -9.457], [3.856, 5.388, -9.334], [5.818, 2.668, -7.707], [1.952, 8.259, -7.784], [1.927, 2.672, -7.676], [5.785, 8.235, -7.745], [3.872, 9.621, -7.816], [7.704, 9.59, -7.807], [0.019, 4.034, -7.59], [3.879, 3.984, -7.53], [0.006, -0.024, -5.797], [5.781, 6.851, -5.804], [0.007, 5.486, -5.756], [5.795, 1.328, -5.771], [3.862, -0.015, -5.798], [1.931, 6.865, -5.827], [3.853, 5.487, -5.738], [1.93, 1.324, -5.756], [1.927, 2.725, -3.854], [0.0, 9.538, -3.854], [1.927, 8.175, -3.854], [0.0, 4.088, -3.854], [5.781, 2.725, -3.854], [3.854, 9.538, -3.854], [5.781, 8.175, -3.854], [3.854, 4.088, -3.854], [3.854, 5.45, -1.927], [1.927, 1.362, -1.927], [3.854, 0.0, -1.927], [1.927, 6.812, -1.927], [0.0, 5.45, -1.927], [5.781, 1.362, -1.927], [0.0, 0.0, -1.927], [5.781, 6.812, -1.927], [5.781, 8.175, 0.0], [3.854, 4.088, 0.0], [5.781, 2.725, 0.0], [3.854, 9.538, 0.0], [1.927, 8.175, 0.0], [0.0, 4.088, 0.0], [1.927, 2.725, 0.0], [0.0, 9.538, 0.0], [0.0, 0.0, 1.927], [5.781, 6.812, 1.927], [0.0, 5.45, 1.927], [5.781, 1.362, 1.927], [3.854, 0.0, 1.927], [1.927, 6.812, 1.927], [3.854, 5.45, 1.927], [1.927, 1.362, 1.927], [1.927, 2.725, 3.854], [0.0, 9.538, 3.854], [1.927, 8.175, 3.854], [0.0, 4.088, 3.854], [5.781, 2.725, 3.854], [3.854, 9.538, 3.854], [5.781, 8.175, 3.854], [3.854, 4.088, 3.854], [3.851, 5.435, 5.788], [1.935, 1.379, 5.807], [3.875, 0.032, 5.768], [1.911, 6.773, 5.744], [-0.028, 5.431, 5.798], [5.795, 1.397, 5.821], [0.001, 0.028, 5.736], [5.768, 6.797, 5.775], [0.008, 9.498, 7.586], [3.867, 9.513, 7.636], [3.866, 4.114, 7.743], [-0.005, 4.12, 7.777], [1.968, 8.181, 7.607], [1.947, 2.774, 7.725], [5.792, 8.155, 7.7], [5.774, 2.729, 7.803], [7.56, 0.13, 9.298], [3.749, 10.603, 9.697], [0.126, 5.572, 9.662], [3.877, 5.425, 9.73], [2.051, 6.909, 9.56], [5.817, 6.822, 9.687], [1.442, 1.73, 9.762], [5.373, 1.435, 9.801], [5.984, 10.582, 10.95], [1.801, 10.833, 10.971], [2.252, 8.185, 11.522], [5.717, 8.326, 11.559], [4.845, 4.136, 11.674], [0.587, 4.77, 11.878], [1.13, 2.319, 11.984], [5.316, 1.788, 12.084], [7.578, 0.446, 12.147], [3.2, 1.186, 12.17], [3.795, 9.827, 12.216], [6.302, 6.024, 12.292], [2.771, 5.285, 12.31], [0.194, 9.158, 12.326], [6.789, 3.649, 13.04], [0.85, 6.721, 13.089], [4.155, 7.332, 13.108], [3.373, 3.053, 13.229], [5.925, 10.368, 13.322], [1.694, 10.939, 13.352], [6.479, 7.919, 13.94], [4.713, 5.024, 13.965], [1.348, 4.254, 13.972], [2.136, 8.618, 13.965], [7.302, 1.44, 14.036], [3.968, 0.688, 14.121], [7.007, 5.587, 14.71], [2.669, 6.266, 14.742], [4.424, 9.182, 14.784], [5.282, 2.684, 14.812], [0.099, 9.869, 14.857], [1.884, 1.99, 14.888], [4.95, 6.864, 15.594], [3.229, 3.93, 15.624], [0.615, 7.523, 15.597], [7.54, 3.27, 15.641], [5.79, 0.283, 15.665], [2.404, 10.494, 15.67], [1.187, 5.181, 16.405], [3.776, 1.573, 16.473], [6.301, 8.777, 16.432], [5.501, 4.568, 16.432], [0.347, 0.921, 16.453], [2.888, 8.152, 16.417], [3.457, 5.805, 17.249], [6.038, 2.189, 17.257], [0.889, 9.418, 17.254], [1.717, 2.879, 17.267], [4.267, 10.101, 17.252], [6.835, 6.477, 17.236], [4.031, 3.471, 18.093], [6.571, 10.69, 18.072], [1.43, 7.064, 18.069], [4.768, 7.772, 18.063], [7.364, 4.177, 18.077], [2.222, 0.515, 18.065], [1.957, 4.756, 18.911], [4.531, 1.106, 18.875], [7.074, 8.349, 18.898], [5.326, 5.438, 18.913], [0.182, 1.795, 18.861], [2.763, 9.034, 18.896], [3.292, 6.68, 19.734], [5.904, 3.06, 19.735], [0.744, 10.251, 19.666], [7.615, 6.056, 19.735], [2.472, 2.433, 19.677], [5.046, 9.682, 19.71]]}}, {"contact_face": "(111)", "contact_strains_percent": [0.3, -1.9], "area_angstrom2": 105.0, "formula": "Ga61Mo24Ni85P65", "electron_barrier_eV": 1.07, "hole_barrier_eV": 1.16, "interface_energy_J_per_m2": 0.87, "rough_electron_barriers_at_the_semiconductors_upper_and_lower_faces_from_the_field_in_its_middle_eV": [1.21, 0.94], "depth_of_the_deepest_atom_whose_bonding_differs_from_the_bulks_angstrom": 4.0, "k_mesh": [4, 2, 1], "largest_force_eV_per_angstrom": 0.092, "relaxation_settled": true, "thickest_mixed_layer_angstrom": 3.1, "contact_atoms": 109, "contact_atoms_over_3.6_angstrom_from_the_semiconductors": 48, "structure_from_the_learned_potential": {"lattice_angstrom": [[-3.854, 5.45, 0.0], [-11.561, -10.9, 0.0], [-3.267, -6.424, 35.294]], "species": ["Ni", "Ni", "Ni", "Ni", "Ni", "Ni", "Ni", "Ni", "Ni", "Mo", "Ni", "Mo", "Mo", "Ni", "Ni", "Ni", "Ni", "Ni", "Mo", "Mo", "Mo", "P", "Ni", "Ni", "P", "Ni", "Ni", "Ni", "Ni", "Ni", "Ni", "Ga", "P", "Ga", "Ni", "Ni", "P", "Ni", "Ni", "P", "Ga", "P", "P", "Ni", "Ga", "Ga", "P", "P", "Ga", "Ga", "Ga", "Ga", "P", "Ga", "Ga", "Ga", "P", "P", "P", "P", "Ga", "P", "Ga", "P", "Ga", "P", "Ga", "P", "Ga", "P", "Ga", "P", "Ga", "P", "Ga", "P", "Ga", "P", "Ga", "P", "Ga", "P", "Ga", "P", "Ga", "P", "Ga", "P", "Ga", "P", "Ga", "P", "Ga", "P", "Ga", "P", "Ga", "P", "Ga", "P", "Ga", "P", "Ga", "P", "Ga", "P", "Ga", "P", "Ga", "P", "Ga", "P", "Ga", "P", "Ga", "P", "Ga", "P", "Ga", "P", "Ga", "P", "Ga", "P", "Ga", "P", "Ga", "P", "Ga", "P", "P", "P", "P", "P", "P", "Ga", "Ga", "Ga", "Ga", "Ga", "Ga", "Ga", "P", "Ga", "Ga", "P", "Ga", "P", "P", "P", "Ni", "P", "P", "P", "P", "Ni", "Ga", "Ga", "Ga", "Ga", "P", "Ni", "Ni", "Ni", "Ni", "Ni", "Ni", "Ni", "Ni", "Ni", "Ni", "P", "Ni", "Mo", "Ni", "Mo", "Ni", "Mo", "Ni", "Ni", "Ni", "Mo", "Mo", "Mo", "Ni", "Ni", "Ni", "Ni", "Ni", "Ni", "Ni", "Ni", "Ni", "Ni", "Ni", "Ni", "Mo", "Mo", "Mo", "Ni", "Ni", "Ni", "Ni", "Ni", "Ni", "Mo", "Mo", "Mo", "Ni", "Ni", "Ni", "Ni", "Ni", "Ni", "Ni", "Ni", "Ni", "Ni", "Ni", "Ni", "Mo", "Mo", "Mo", "Ni", "Ni", "Ni", "Ni", "Ni", "Ni", "Mo", "Mo", "Mo", "Ni", "Ni", "Ni"], "cartesian_positions_angstrom": [[-1.377, 1.422, -14.994], [-7.865, 1.478, -14.843], [-10.418, -3.986, -14.758], [-2.682, -1.94, -14.39], [-11.627, -7.364, -14.36], [-9.149, -1.904, -14.256], [-4.253, 4.51, -14.356], [-6.905, -0.835, -14.084], [-9.488, -6.27, -14.028], [-5.588, 1.269, -13.719], [-12.374, -3.076, -13.595], [-8.195, -4.168, -13.597], [-10.755, -9.702, -13.652], [-5.941, -3.064, -13.496], [-3.366, 2.322, -13.55], [-13.549, -6.518, -13.178], [-4.59, -0.942, -13.119], [-7.266, -6.377, -13.0], [-8.776, 0.212, -12.866], [-2.134, 0.112, -12.914], [-11.445, -5.244, -12.828], [-12.736, -8.53, -12.805], [-7.461, 2.261, -12.44], [-10.133, -3.177, -12.218], [-3.858, 4.681, -12.101], [-7.93, -2.095, -11.909], [-10.687, -7.635, -11.98], [-6.476, 0.012, -11.701], [-5.303, 3.091, -11.555], [-9.339, -5.55, -11.515], [-4.114, 0.971, -11.526], [-12.266, -2.608, -11.318], [-3.303, -1.173, -11.336], [-5.664, -2.261, -11.25], [-6.95, -4.396, -11.238], [-13.428, -5.037, -11.241], [-9.828, -1.13, -11.164], [-2.634, 3.021, -11.165], [-11.958, -9.679, -10.99], [-8.918, -3.69, -10.438], [-11.526, -6.068, -10.213], [-5.704, 1.364, -10.021], [-10.192, -8.869, -9.935], [-3.531, -2.631, -9.766], [-7.742, -0.152, -9.758], [-7.866, -6.01, -9.705], [-2.034, 1.607, -9.587], [-5.53, -3.908, -9.513], [-14.821, -6.085, -9.64], [-3.755, 0.118, -9.232], [-9.515, -2.85, -7.989], [-5.762, 2.686, -7.782], [-11.572, -6.659, -7.805], [-9.748, -8.121, -7.703], [-1.849, 2.774, -7.605], [-5.857, -2.713, -7.568], [-7.721, -1.331, -7.725], [-7.664, -6.987, -7.664], [-3.846, 4.055, -7.578], [-3.874, -1.419, -7.546], [-7.721, -0.003, -5.771], [-9.591, -4.084, -5.898], [-3.834, 0.053, -5.696], [-5.799, -4.124, -5.728], [-0.002, 0.033, -5.719], [-5.788, 1.354, -5.826], [-11.545, -5.399, -5.801], [-1.901, 1.376, -5.739], [-7.706, -5.494, -5.781], [-13.505, -4.072, -5.814], [-5.781, 2.725, -3.854], [-7.708, -1.362, -3.854], [-1.927, 2.725, -3.854], [-3.854, -1.362, -3.854], [-9.634, -8.175, -3.854], [-3.854, 4.088, -3.854], [-9.634, -2.725, -3.854], [-11.561, -6.812, -3.854], [-5.781, -2.725, -3.854], [-7.708, -6.812, -3.854], [0.0, 0.0, -1.927], [-5.781, 1.362, -1.927], [-11.561, -5.45, -1.927], [-1.927, 1.362, -1.927], [-7.708, -5.45, -1.927], [-13.488, -4.088, -1.927], [-7.708, 0.0, -1.927], [-9.634, -4.088, -1.927], [-3.854, 0.0, -1.927], [-5.781, -4.088, -1.927], [-9.634, -8.175, 0.0], [-3.854, 4.088, 0.0], [-9.634, -2.725, 0.0], [-11.561, -6.812, 0.0], [-5.781, -2.725, 0.0], [-7.708, -6.812, 0.0], [-5.781, 2.725, 0.0], [-7.708, -1.362, 0.0], [-1.927, 2.725, 0.0], [-3.854, -1.362, 0.0], [-7.708, -5.45, 1.927], [-13.488, -4.088, 1.927], [-7.708, 0.0, 1.927], [-9.634, -4.088, 1.927], [-3.854, 0.0, 1.927], [-5.781, -4.088, 1.927], [0.0, 0.0, 1.927], [-5.781, 1.362, 1.927], [-11.561, -5.45, 1.927], [-1.927, 1.362, 1.927], [-5.781, -2.725, 3.854], [-7.708, -6.812, 3.854], [-5.781, 2.725, 3.854], [-7.708, -1.362, 3.854], [-1.927, 2.725, 3.854], [-3.854, -1.362, 3.854], [-9.634, -8.175, 3.854], [-3.854, 4.088, 3.854], [-9.634, -2.725, 3.854], [-11.561, -6.812, 3.854], [-3.87, -0.008, 5.795], [-5.771, -4.076, 5.786], [-0.005, -0.012, 5.766], [-5.803, 1.354, 5.804], [-11.537, -5.453, 5.769], [-1.934, 1.335, 5.764], [-7.721, -5.404, 5.751], [-13.475, -4.126, 5.747], [-7.717, -0.017, 5.794], [-9.649, -4.048, 5.801], [-11.523, -6.9, 7.637], [-3.865, 4.02, 7.655], [-7.759, -6.737, 7.681], [-7.712, -1.385, 7.732], [-3.862, -1.344, 7.773], [-9.586, -8.186, 7.631], [-1.909, 2.714, 7.663], [-5.779, -2.706, 7.713], [-9.709, -2.666, 7.74], [-5.795, 2.696, 7.759], [-3.816, 5.445, 9.476], [-7.872, -5.276, 9.516], [-13.388, -4.245, 9.428], [-11.493, -5.646, 9.587], [-3.802, 0.148, 9.585], [-5.791, -4.169, 9.561], [-7.67, -0.07, 9.689], [-1.837, 1.401, 9.611], [-9.832, -3.977, 9.704], [-5.868, 1.539, 9.849], [-5.885, 3.136, 11.483], [-3.209, 4.436, 11.559], [-10.73, -7.094, 11.602], [-7.813, -6.276, 11.63], [-7.7, -1.573, 11.686], [-4.672, 0.99, 11.665], [-13.35, -3.963, 11.713], [-5.536, -3.659, 11.787], [-1.968, 2.25, 11.855], [-10.639, -3.024, 11.889], [-3.291, -0.657, 12.153], [-12.59, -6.307, 12.214], [-9.593, -0.751, 12.412], [-1.076, 0.01, 12.529], [-9.917, -5.234, 12.547], [-7.317, 0.378, 12.669], [-11.438, -8.632, 13.038], [-9.027, -7.488, 13.076], [-8.65, -3.084, 13.122], [-3.908, 3.187, 13.173], [-3.95, -2.545, 13.24], [-5.822, 1.928, 13.334], [-6.379, -2.077, 13.34], [-7.708, -5.298, 13.818], [-11.94, -4.28, 13.771], [-14.267, -5.411, 13.802], [-2.872, 1.088, 13.847], [-4.965, -0.291, 13.923], [-5.465, -4.278, 14.07], [-10.654, -2.155, 14.395], [-13.263, -7.659, 14.416], [-10.998, -6.502, 14.448], [-2.003, -1.211, 14.518], [-8.328, -1.023, 14.573], [-9.687, -4.388, 14.971], [-0.706, 0.985, 15.016], [-7.013, 1.09, 15.07], [-9.986, -8.75, 15.136], [-4.713, 2.062, 15.286], [-7.381, -3.29, 15.278], [-8.72, -6.675, 15.619], [-3.577, 4.182, 15.7], [-6.108, -1.248, 15.795], [-12.852, -5.587, 15.847], [-6.403, -5.592, 15.919], [-3.755, -0.167, 15.973], [-2.509, 1.944, 16.403], [-11.588, -3.501, 16.305], [-5.062, -3.461, 16.36], [-11.848, -7.809, 16.486], [-9.306, -2.363, 16.498], [-2.802, -2.378, 16.561], [-10.602, -5.753, 16.964], [-7.992, -0.29, 17.022], [-1.545, -0.316, 17.02], [-8.359, -4.624, 17.139], [-5.691, 0.828, 17.207], [-14.742, -4.593, 17.154], [-9.602, -7.967, 17.64], [-7.029, -2.543, 17.656], [-4.401, 2.922, 17.704], [-13.746, -6.85, 17.845], [-11.22, -1.426, 17.804], [-4.7, -1.431, 17.851], [-12.486, -4.799, 18.316], [-6.043, -4.803, 18.256], [-3.432, 0.651, 18.38], [-10.248, -3.715, 18.454], [-7.576, 1.745, 18.48], [-1.205, 1.763, 18.542], [-11.492, -7.064, 19.008], [-8.949, -1.646, 18.926], [-2.432, -1.598, 19.007], [-9.247, -5.93, 19.148], [-6.608, -0.498, 19.122], [-4.074, 5.003, 19.198], [-7.938, -3.9, 19.583], [-5.362, 1.578, 19.664], [-10.524, -9.288, 19.687], [-5.634, -2.77, 19.691], [-3.107, 2.765, 19.832], [-12.113, -2.709, 19.792], [-6.922, -6.081, 20.254], [-4.363, -0.656, 20.281], [-13.382, -6.055, 20.326]]}, "structure_relaxed_in_r2scan": {"lattice_angstrom": [[-3.854, 5.45, 0.0], [-11.561, -10.9, 0.0], [-3.23, -6.428, 35.299]], "species": ["Ni", "Ni", "Ni", "Ni", "Ni", "Ni", "Ni", "Ni", "Ni", "Mo", "Ni", "Mo", "Mo", "Ni", "Ni", "Ni", "Ni", "Ni", "Mo", "Mo", "Mo", "P", "Ni", "Ni", "P", "Ni", "Ni", "Ni", "Ni", "Ni", "Ni", "Ga", "P", "Ga", "Ni", "Ni", "P", "Ni", "Ni", "P", "Ga", "P", "P", "Ni", "Ga", "Ga", "P", "P", "Ga", "Ga", "Ga", "Ga", "P", "Ga", "Ga", "Ga", "P", "P", "P", "P", "Ga", "P", "Ga", "P", "Ga", "P", "Ga", "P", "Ga", "P", "Ga", "P", "Ga", "P", "Ga", "P", "Ga", "P", "Ga", "P", "Ga", "P", "Ga", "P", "Ga", "P", "Ga", "P", "Ga", "P", "Ga", "P", "Ga", "P", "Ga", "P", "Ga", "P", "Ga", "P", "Ga", "P", "Ga", "P", "Ga", "P", "Ga", "P", "Ga", "P", "Ga", "P", "Ga", "P", "Ga", "P", "Ga", "P", "Ga", "P", "Ga", "P", "Ga", "P", "Ga", "P", "Ga", "P", "Ga", "P", "P", "P", "P", "P", "P", "Ga", "Ga", "Ga", "Ga", "Ga", "Ga", "Ga", "P", "Ga", "Ga", "P", "Ga", "P", "P", "P", "Ni", "P", "P", "P", "P", "Ni", "Ga", "Ga", "Ga", "Ga", "P", "Ni", "Ni", "Ni", "Ni", "Ni", "Ni", "Ni", "Ni", "Ni", "Ni", "P", "Ni", "Mo", "Ni", "Mo", "Ni", "Mo", "Ni", "Ni", "Ni", "Mo", "Mo", "Mo", "Ni", "Ni", "Ni", "Ni", "Ni", "Ni", "Ni", "Ni", "Ni", "Ni", "Ni", "Ni", "Mo", "Mo", "Mo", "Ni", "Ni", "Ni", "Ni", "Ni", "Ni", "Mo", "Mo", "Mo", "Ni", "Ni", "Ni", "Ni", "Ni", "Ni", "Ni", "Ni", "Ni", "Ni", "Ni", "Ni", "Mo", "Mo", "Mo", "Ni", "Ni", "Ni", "Ni", "Ni", "Ni", "Mo", "Mo", "Mo", "Ni", "Ni", "Ni"], "cartesian_positions_angstrom": [[-1.4, 1.429, -15.012], [-7.875, 1.471, -14.83], [-10.431, -3.986, -14.758], [-2.72, -1.918, -14.405], [-11.647, -7.358, -14.378], [-9.183, -1.886, -14.263], [-4.267, 4.498, -14.335], [-6.905, -0.848, -14.068], [-9.484, -6.288, -14.049], [-5.591, 1.286, -13.708], [-12.398, -3.086, -13.568], [-8.203, -4.153, -13.596], [-10.795, -9.703, -13.625], [-5.962, -3.067, -13.477], [-3.356, 2.327, -13.565], [-13.548, -6.538, -13.18], [-4.596, -0.945, -13.115], [-7.305, -6.377, -12.986], [-8.801, 0.217, -12.869], [-2.134, 0.142, -12.895], [-11.435, -5.245, -12.833], [-12.719, -8.514, -12.795], [-7.453, 2.264, -12.419], [-10.118, -3.181, -12.226], [-3.838, 4.711, -12.109], [-7.943, -2.078, -11.879], [-10.685, -7.622, -11.969], [-6.468, 0.003, -11.692], [-5.287, 3.122, -11.631], [-9.352, -5.537, -11.517], [-4.163, 0.983, -11.57], [-12.237, -2.596, -11.302], [-3.31, -1.153, -11.333], [-5.653, -2.263, -11.248], [-6.948, -4.36, -11.234], [-13.41, -5.025, -11.248], [-9.872, -1.141, -11.18], [-2.654, 3.001, -11.173], [-11.934, -9.659, -10.966], [-8.949, -3.69, -10.404], [-11.513, -6.06, -10.211], [-5.733, 1.388, -10.061], [-10.152, -8.848, -9.953], [-3.516, -2.603, -9.722], [-7.745, -0.231, -9.775], [-7.844, -5.955, -9.7], [-2.01, 1.607, -9.578], [-5.481, -3.943, -9.515], [-14.865, -6.075, -9.669], [-3.777, 0.159, -9.252], [-9.528, -2.858, -7.982], [-5.777, 2.689, -7.789], [-11.555, -6.647, -7.808], [-9.745, -8.135, -7.706], [-1.83, 2.779, -7.604], [-5.836, -2.743, -7.57], [-7.71, -1.377, -7.719], [-7.671, -6.977, -7.67], [-3.84, 4.04, -7.587], [-3.889, -1.402, -7.555], [-7.715, -0.016, -5.79], [-9.594, -4.084, -5.878], [-3.837, 0.048, -5.712], [-5.796, -4.136, -5.719], [-0.002, 0.022, -5.735], [-5.794, 1.36, -5.822], [-11.546, -5.398, -5.807], [-1.902, 1.375, -5.738], [-7.709, -5.498, -5.79], [-13.506, -4.073, -5.798], [-5.781, 2.725, -3.854], [-7.708, -1.362, -3.854], [-1.927, 2.725, -3.854], [-3.854, -1.362, -3.854], [-9.634, -8.175, -3.854], [-3.854, 4.088, -3.854], [-9.634, -2.725, -3.854], [-11.561, -6.812, -3.854], [-5.781, -2.725, -3.854], [-7.708, -6.812, -3.854], [0.0, 0.0, -1.927], [-5.781, 1.362, -1.927], [-11.561, -5.45, -1.927], [-1.927, 1.362, -1.927], [-7.708, -5.45, -1.927], [-13.488, -4.088, -1.927], [-7.708, 0.0, -1.927], [-9.634, -4.088, -1.927], [-3.854, 0.0, -1.927], [-5.781, -4.088, -1.927], [-9.634, -8.175, 0.0], [-3.854, 4.088, 0.0], [-9.634, -2.725, 0.0], [-11.561, -6.812, 0.0], [-5.781, -2.725, 0.0], [-7.708, -6.812, 0.0], [-5.781, 2.725, 0.0], [-7.708, -1.362, 0.0], [-1.927, 2.725, 0.0], [-3.854, -1.362, 0.0], [-7.708, -5.45, 1.927], [-13.488, -4.088, 1.927], [-7.708, 0.0, 1.927], [-9.634, -4.088, 1.927], [-3.854, 0.0, 1.927], [-5.781, -4.088, 1.927], [0.0, 0.0, 1.927], [-5.781, 1.362, 1.927], [-11.561, -5.45, 1.927], [-1.927, 1.362, 1.927], [-5.781, -2.725, 3.854], [-7.708, -6.812, 3.854], [-5.781, 2.725, 3.854], [-7.708, -1.362, 3.854], [-1.927, 2.725, 3.854], [-3.854, -1.362, 3.854], [-9.634, -8.175, 3.854], [-3.854, 4.088, 3.854], [-9.634, -2.725, 3.854], [-11.561, -6.812, 3.854], [-3.877, -0.006, 5.798], [-5.775, -4.073, 5.788], [-0.005, -0.01, 5.769], [-5.808, 1.361, 5.8], [-11.543, -5.448, 5.775], [-1.938, 1.336, 5.759], [-7.728, -5.399, 5.755], [-13.479, -4.114, 5.752], [-7.72, -0.018, 5.8], [-9.656, -4.038, 5.797], [-11.538, -6.892, 7.634], [-3.871, 4.017, 7.643], [-7.774, -6.722, 7.682], [-7.719, -1.383, 7.735], [-3.875, -1.342, 7.765], [-9.599, -8.178, 7.643], [-1.915, 2.709, 7.66], [-5.786, -2.715, 7.726], [-9.725, -2.662, 7.743], [-5.804, 2.691, 7.764], [-3.817, 5.43, 9.474], [-7.901, -5.252, 9.522], [-13.404, -4.236, 9.427], [-11.542, -5.668, 9.614], [-3.799, 0.136, 9.602], [-5.796, -4.177, 9.573], [-7.673, -0.073, 9.708], [-1.834, 1.399, 9.598], [-9.882, -3.977, 9.684], [-5.918, 1.598, 9.874], [-5.899, 3.178, 11.528], [-3.199, 4.44, 11.545], [-10.707, -7.103, 11.587], [-7.839, -6.208, 11.654], [-7.705, -1.594, 11.71], [-4.696, 0.963, 11.608], [-13.356, -3.96, 11.719], [-5.553, -3.64, 11.81], [-1.972, 2.25, 11.85], [-10.674, -3.004, 11.897], [-3.318, -0.649, 12.183], [-12.572, -6.287, 12.153], [-9.607, -0.743, 12.395], [-1.062, 0.014, 12.544], [-9.931, -5.237, 12.559], [-7.332, 0.34, 12.712], [-11.435, -8.636, 13.026], [-9.014, -7.489, 13.06], [-8.694, -3.081, 13.124], [-3.903, 3.19, 13.145], [-3.952, -2.579, 13.285], [-5.816, 1.916, 13.333], [-6.388, -2.066, 13.354], [-7.714, -5.297, 13.844], [-11.926, -4.287, 13.783], [-14.242, -5.421, 13.81], [-2.842, 1.105, 13.877], [-4.959, -0.275, 13.911], [-5.464, -4.301, 14.071], [-10.654, -2.159, 14.418], [-13.236, -7.659, 14.394], [-10.985, -6.508, 14.442], [-1.997, -1.219, 14.491], [-8.334, -1.046, 14.607], [-9.694, -4.385, 14.97], [-0.684, 0.992, 15.01], [-7.008, 1.09, 15.074], [-9.964, -8.761, 15.136], [-4.715, 2.069, 15.281], [-7.369, -3.309, 15.282], [-8.724, -6.67, 15.634], [-3.56, 4.188, 15.695], [-6.11, -1.245, 15.795], [-12.837, -5.597, 15.862], [-6.396, -5.596, 15.935], [-3.736, -0.165, 15.968], [-2.494, 1.943, 16.398], [-11.582, -3.505, 16.339], [-5.048, -3.44, 16.35], [-11.84, -7.819, 16.493], [-9.304, -2.376, 16.527], [-2.778, -2.381, 16.557], [-10.593, -5.752, 16.965], [-7.976, -0.286, 17.015], [-1.523, -0.309, 17.013], [-8.342, -4.628, 17.156], [-5.671, 0.818, 17.213], [-14.724, -4.604, 17.158], [-9.598, -7.961, 17.643], [-7.015, -2.533, 17.648], [-4.382, 2.93, 17.687], [-13.715, -6.871, 17.85], [-11.206, -1.438, 17.818], [-4.677, -1.434, 17.844], [-12.486, -4.792, 18.334], [-6.038, -4.79, 18.261], [-3.419, 0.66, 18.378], [-10.242, -3.722, 18.47], [-7.564, 1.742, 18.476], [-1.19, 1.755, 18.544], [-11.472, -7.058, 19.024], [-8.921, -1.644, 18.93], [-2.411, -1.604, 19.005], [-9.236, -5.936, 19.169], [-6.597, -0.503, 19.135], [-4.052, 4.994, 19.209], [-7.923, -3.896, 19.578], [-5.341, 1.577, 19.659], [-10.511, -9.292, 19.688], [-5.618, -2.76, 19.688], [-3.103, 2.752, 19.829], [-12.114, -2.709, 19.793], [-6.899, -6.079, 20.258], [-4.328, -0.667, 20.292], [-13.362, -6.062, 20.338]]}}, {"contact_face": "(001)", "contact_strains_percent": [2.5, -1.9], "area_angstrom2": 84.0, "formula": "Ga52Mo24Ni90P52", "electron_barrier_eV": 1.31, "hole_barrier_eV": 0.93, "interface_energy_J_per_m2": 0.91, "rough_electron_barriers_at_the_semiconductors_upper_and_lower_faces_from_the_field_in_its_middle_eV": [1.39, 1.22], "k_mesh": [4, 2, 1], "largest_force_eV_per_angstrom": 0.102, "relaxation_settled": true, "thickest_mixed_layer_angstrom": 1.3, "contact_atoms": 114, "contact_atoms_over_3.6_angstrom_from_the_semiconductors": 69, "structure_from_the_learned_potential": {"lattice_angstrom": [[3.854, 5.45, 0.0], [-11.561, 5.45, 0.0], [4.549, 0.083, 39.819]], "species": ["Ni", "Mo", "Mo", "Ni", "Ni", "Mo", "Mo", "Ni", "Ni", "Ni", "Ni", "Ni", "Ni", "Ni", "Ni", "Ni", "P", "Ga", "Ni", "Ni", "Ni", "Ni", "Ni", "P", "Ni", "P", "Ni", "Ga", "Ni", "Ni", "Ga", "Ga", "P", "P", "P", "Ga", "Ga", "P", "P", "Ga", "Ga", "Ga", "Ga", "Ga", "P", "Ga", "P", "P", "P", "Ga", "P", "Ga", "P", "Ga", "P", "Ga", "P", "Ga", "P", "Ga", "P", "Ga", "P", "Ga", "P", "Ga", "P", "Ga", "P", "Ga", "P", "Ga", "P", "Ga", "P", "Ga", "P", "Ga", "P", "Ga", "P", "Ga", "P", "Ga", "P", "Ga", "P", "Ga", "P", "Ga", "P", "Ga", "P", "Ga", "P", "Ga", "P", "Ga", "P", "Ga", "P", "Ga", "P", "Ga", "P", "P", "P", "P", "P", "Ga", "Ga", "Ga", "Ga", "Ga", "Ga", "Ga", "P", "Ga", "P", "P", "P", "P", "P", "P", "Ni", "Ni", "Ga", "Ni", "Ni", "Ga", "Ga", "Ga", "Ni", "Ni", "Ni", "Ni", "Ni", "P", "Ni", "Ni", "Ni", "Ni", "Ni", "Ni", "Ni", "Ni", "Mo", "Ni", "Mo", "Ni", "Ni", "Mo", "Mo", "Ni", "Mo", "Mo", "Mo", "Mo", "Ni", "Ni", "Ni", "Ni", "Ni", "Ni", "Ni", "Ni", "Ni", "Ni", "Ni", "Ni", "Ni", "Ni", "Ni", "Ni", "Ni", "Ni", "Ni", "Ni", "Ni", "Ni", "Ni", "Ni", "Mo", "Mo", "Mo", "Mo", "Mo", "Mo", "Mo", "Mo", "Ni", "Ni", "Ni", "Ni", "Ni", "Ni", "Ni", "Ni", "Ni", "Ni", "Ni", "Ni", "Ni", "Ni", "Ni", "Ni", "Ni", "Ni", "Ni", "Ni", "Ni", "Ni", "Ni", "Ni", "Mo", "Mo", "Mo", "Mo"], "cartesian_positions_angstrom": [[-0.51, 1.853, -14.869], [-4.907, 9.292, -14.812], [-3.923, 5.207, -14.762], [-7.288, 8.631, -14.771], [-1.545, 5.885, -14.717], [0.986, 6.561, -14.663], [-9.712, 7.92, -14.68], [-6.33, 4.507, -14.689], [-8.135, 6.1, -14.039], [-5.674, 6.913, -13.945], [-3.255, 7.625, -13.912], [-2.248, 3.488, -13.875], [0.164, 4.161, -13.845], [-4.647, 2.823, -13.838], [-10.517, 5.626, -13.798], [2.56, 4.704, -13.735], [-0.515, 6.255, -12.765], [-0.799, 1.497, -12.617], [-5.885, 9.041, -12.613], [-2.663, 5.657, -12.535], [-8.107, 8.054, -12.544], [-5.098, 4.962, -12.515], [-7.423, 4.109, -12.35], [-6.959, 6.225, -12.27], [1.16, 2.731, -11.971], [-7.654, 10.067, -11.905], [-2.851, 2.225, -11.663], [-4.534, 7.362, -11.679], [1.133, 5.252, -11.71], [-9.091, 5.863, -11.633], [-1.864, 8.141, -11.506], [-0.946, 3.89, -11.538], [-3.548, 4.194, -11.212], [-9.869, 7.146, -10.019], [-2.134, 1.328, -9.742], [-7.665, 5.463, -9.805], [3.778, 5.611, -9.674], [-5.637, 6.803, -9.587], [-1.886, 6.877, -9.473], [-0.109, 5.334, -9.523], [-3.76, 5.479, -9.26], [-9.59, 8.176, -7.857], [-1.968, 2.623, -7.699], [-5.729, 8.248, -7.747], [-7.684, 9.578, -7.819], [-1.925, 8.257, -7.617], [-7.688, 4.187, -7.776], [-0.033, 3.972, -7.663], [-3.812, 4.043, -7.488], [-7.701, 5.489, -5.789], [-5.777, 6.864, -5.805], [-3.852, 5.51, -5.689], [-1.922, 6.823, -5.754], [0.022, -0.025, -5.816], [-9.627, 6.837, -5.857], [-0.015, 5.414, -5.782], [-1.928, 1.296, -5.773], [-5.781, 8.175, -3.854], [-7.708, 4.088, -3.854], [-5.781, 2.725, -3.854], [-3.854, 4.088, -3.854], [1.927, 2.725, -3.854], [-7.708, 9.538, -3.854], [-1.927, 2.725, -3.854], [0.0, 4.088, -3.854], [-7.708, 5.45, -1.927], [-5.781, 6.812, -1.927], [-3.854, 5.45, -1.927], [-1.927, 6.812, -1.927], [0.0, 0.0, -1.927], [-9.634, 6.812, -1.927], [0.0, 5.45, -1.927], [-1.927, 1.362, -1.927], [-5.781, 8.175, 0.0], [-7.708, 4.088, 0.0], [-1.927, 8.175, 0.0], [-3.854, 4.088, 0.0], [1.927, 2.725, 0.0], [-7.708, 9.538, 0.0], [-1.927, 2.725, 0.0], [0.0, 4.088, 0.0], [-7.708, 5.45, 1.927], [-5.781, 6.812, 1.927], [-3.854, 5.45, 1.927], [-1.927, 6.812, 1.927], [0.0, 0.0, 1.927], [-9.634, 6.812, 1.927], [0.0, 5.45, 1.927], [-1.927, 1.362, 1.927], [-5.781, 8.175, 3.854], [-7.708, 4.088, 3.854], [-5.781, 2.725, 3.854], [-3.854, 4.088, 3.854], [1.927, 2.725, 3.854], [-7.708, 9.538, 3.854], [-1.927, 2.725, 3.854], [0.0, 4.088, 3.854], [-7.692, 5.472, 5.764], [-5.77, 6.834, 5.795], [-3.869, 5.436, 5.8], [-1.93, 6.788, 5.806], [-0.02, 0.029, 5.718], [-9.647, 6.809, 5.778], [0.005, 5.442, 5.793], [-1.938, 1.386, 5.807], [-7.742, 9.51, 7.558], [-7.655, 4.096, 7.671], [-3.882, 4.072, 7.738], [-0.007, 4.1, 7.751], [-5.752, 8.237, 7.714], [-1.941, 2.766, 7.747], [-9.651, 8.168, 7.717], [-1.934, 8.138, 7.751], [-7.818, 10.925, 9.382], [-7.562, 5.475, 9.56], [-0.038, 5.569, 9.597], [-9.632, 6.641, 9.543], [-3.868, 5.336, 9.728], [-5.687, 6.94, 9.673], [-1.989, 1.52, 9.776], [-2.03, 6.86, 9.8], [-7.955, 9.276, 11.072], [-6.623, 4.285, 11.444], [-0.025, 4.338, 11.677], [-1.986, 5.316, 11.64], [-2.058, 2.825, 11.63], [-5.598, 8.184, 11.742], [-4.353, 4.167, 11.793], [-2.407, 7.695, 11.868], [-9.565, 6.937, 11.863], [2.837, 6.146, 12.116], [-0.131, 7.288, 12.62], [2.136, 3.872, 12.637], [-8.288, 4.964, 12.642], [-6.819, 9.933, 12.748], [-5.885, 5.863, 12.711], [0.107, 2.626, 12.83], [-3.7, 6.09, 12.834], [-0.535, 4.934, 13.845], [-2.966, 4.195, 13.928], [-4.022, 8.288, 13.873], [-5.46, 3.576, 13.994], [-8.804, 7.024, 14.086], [-6.447, 7.74, 14.101], [1.805, 5.697, 14.218], [-11.189, 6.268, 14.264], [-2.216, 6.654, 14.752], [-5.624, 10.058, 14.859], [-1.324, 2.569, 14.888], [1.103, 3.274, 14.919], [-4.698, 5.96, 14.847], [-7.126, 5.31, 14.858], [-8.088, 9.392, 14.931], [0.136, 7.351, 14.945], [0.582, 5.299, 16.279], [-4.22, 3.934, 16.2], [-5.177, 8.021, 16.204], [-9.977, 6.661, 16.312], [3.004, 5.99, 16.372], [-1.801, 4.634, 16.178], [-2.776, 8.679, 16.184], [-7.59, 7.335, 16.293], [2.294, 3.596, 17.118], [-2.524, 2.246, 17.1], [-3.472, 6.328, 17.004], [-8.289, 4.947, 17.072], [-6.858, 9.725, 17.096], [-0.143, 2.914, 17.082], [-1.11, 6.999, 17.061], [-5.899, 5.636, 17.052], [0.359, 0.873, 18.501], [-0.618, 4.954, 18.457], [-5.423, 3.595, 18.42], [-6.38, 7.682, 18.452], [1.803, 5.638, 18.495], [-3.008, 4.287, 18.423], [-3.968, 8.358, 18.422], [-8.776, 7.001, 18.492], [1.077, 3.252, 19.279], [0.109, 7.338, 19.245], [-4.691, 5.98, 19.22], [-5.649, 10.072, 19.267], [-8.06, 9.388, 19.332], [-1.332, 2.575, 19.324], [-2.298, 6.66, 19.278], [-7.095, 5.294, 19.299], [0.602, 5.294, 20.66], [-4.214, 3.936, 20.616], [-5.173, 8.027, 20.632], [-9.993, 6.661, 20.678], [3.02, 5.983, 20.738], [-1.807, 4.622, 20.691], [-2.773, 8.7, 20.682], [-7.58, 7.342, 20.709], [2.283, 3.595, 21.514], [-2.538, 2.231, 21.499], [-3.507, 6.319, 21.474], [-8.305, 4.952, 21.51], [-6.85, 9.74, 21.52], [-0.123, 2.908, 21.526], [-1.086, 6.996, 21.476], [-5.904, 5.636, 21.484], [0.395, 0.878, 22.938], [-0.595, 4.948, 22.886], [-5.418, 3.587, 22.846], [-6.347, 7.704, 22.849], [1.809, 5.642, 22.884], [-3.008, 4.274, 22.856], [-3.983, 8.358, 22.888], [-8.792, 6.997, 22.873], [1.089, 3.225, 23.741], [0.11, 7.32, 23.676], [-4.734, 5.976, 23.652], [-5.637, 10.057, 23.756], [-8.067, 9.394, 23.718], [-1.332, 2.576, 23.741], [-2.306, 6.647, 23.66], [-7.11, 5.298, 23.725]]}, "structure_relaxed_in_r2scan": {"lattice_angstrom": [[3.854, 5.45, 0.0], [-11.561, 5.45, 0.0], [4.501, 0.064, 39.842]], "species": ["Ni", "Mo", "Mo", "Ni", "Ni", "Mo", "Mo", "Ni", "Ni", "Ni", "Ni", "Ni", "Ni", "Ni", "Ni", "Ni", "P", "Ga", "Ni", "Ni", "Ni", "Ni", "Ni", "P", "Ni", "P", "Ni", "Ga", "Ni", "Ni", "Ga", "Ga", "P", "P", "P", "Ga", "Ga", "P", "P", "Ga", "Ga", "Ga", "Ga", "Ga", "P", "Ga", "P", "P", "P", "Ga", "P", "Ga", "P", "Ga", "P", "Ga", "P", "Ga", "P", "Ga", "P", "Ga", "P", "Ga", "P", "Ga", "P", "Ga", "P", "Ga", "P", "Ga", "P", "Ga", "P", "Ga", "P", "Ga", "P", "Ga", "P", "Ga", "P", "Ga", "P", "Ga", "P", "Ga", "P", "Ga", "P", "Ga", "P", "Ga", "P", "Ga", "P", "Ga", "P", "Ga", "P", "Ga", "P", "Ga", "P", "P", "P", "P", "P", "Ga", "Ga", "Ga", "Ga", "Ga", "Ga", "Ga", "P", "Ga", "P", "P", "P", "P", "P", "P", "Ni", "Ni", "Ga", "Ni", "Ni", "Ga", "Ga", "Ga", "Ni", "Ni", "Ni", "Ni", "Ni", "P", "Ni", "Ni", "Ni", "Ni", "Ni", "Ni", "Ni", "Ni", "Mo", "Ni", "Mo", "Ni", "Ni", "Mo", "Mo", "Ni", "Mo", "Mo", "Mo", "Mo", "Ni", "Ni", "Ni", "Ni", "Ni", "Ni", "Ni", "Ni", "Ni", "Ni", "Ni", "Ni", "Ni", "Ni", "Ni", "Ni", "Ni", "Ni", "Ni", "Ni", "Ni", "Ni", "Ni", "Ni", "Mo", "Mo", "Mo", "Mo", "Mo", "Mo", "Mo", "Mo", "Ni", "Ni", "Ni", "Ni", "Ni", "Ni", "Ni", "Ni", "Ni", "Ni", "Ni", "Ni", "Ni", "Ni", "Ni", "Ni", "Ni", "Ni", "Ni", "Ni", "Ni", "Ni", "Ni", "Ni", "Mo", "Mo", "Mo", "Mo"], "cartesian_positions_angstrom": [[-0.5, 1.854, -14.83], [-4.902, 9.31, -14.835], [-3.911, 5.225, -14.79], [-7.254, 8.628, -14.785], [-1.516, 5.89, -14.719], [0.996, 6.588, -14.695], [-9.681, 7.93, -14.729], [-6.31, 4.519, -14.724], [-8.079, 6.129, -14.069], [-5.624, 6.928, -13.996], [-3.235, 7.662, -13.955], [-2.222, 3.529, -13.904], [0.184, 4.194, -13.872], [-4.644, 2.838, -13.87], [-10.475, 5.616, -13.84], [2.598, 4.723, -13.816], [-0.518, 6.282, -12.77], [-0.814, 1.496, -12.595], [-5.918, 9.077, -12.639], [-2.674, 5.688, -12.574], [-8.135, 8.087, -12.612], [-5.094, 4.947, -12.557], [-7.426, 4.14, -12.423], [-6.908, 6.293, -12.298], [1.128, 2.744, -11.968], [-7.712, 10.074, -11.913], [-2.882, 2.281, -11.697], [-4.539, 7.383, -11.719], [1.19, 5.301, -11.763], [-9.044, 5.925, -11.658], [-1.885, 8.153, -11.524], [-0.946, 3.94, -11.559], [-3.537, 4.252, -11.202], [-9.91, 7.113, -10.051], [-2.173, 1.314, -9.776], [-7.659, 5.474, -9.818], [3.738, 5.597, -9.657], [-5.638, 6.817, -9.608], [-1.889, 6.907, -9.476], [-0.143, 5.325, -9.541], [-3.764, 5.511, -9.243], [-9.607, 8.15, -7.877], [-1.976, 2.616, -7.727], [-5.734, 8.251, -7.756], [-7.704, 9.562, -7.812], [-1.93, 8.268, -7.612], [-7.696, 4.197, -7.775], [-0.039, 3.966, -7.675], [-3.811, 4.052, -7.493], [-7.71, 5.492, -5.789], [-5.78, 6.869, -5.811], [-3.854, 5.512, -5.689], [-1.92, 6.826, -5.756], [0.008, -0.028, -5.816], [-9.64, 6.835, -5.857], [-0.016, 5.408, -5.79], [-1.936, 1.302, -5.784], [-5.781, 8.175, -3.854], [-7.708, 4.088, -3.854], [-5.781, 2.725, -3.854], [-3.854, 4.088, -3.854], [1.927, 2.725, -3.854], [-7.708, 9.538, -3.854], [-1.927, 2.725, -3.854], [0.0, 4.088, -3.854], [-7.708, 5.45, -1.927], [-5.781, 6.812, -1.927], [-3.854, 5.45, -1.927], [-1.927, 6.812, -1.927], [0.0, 0.0, -1.927], [-9.634, 6.812, -1.927], [0.0, 5.45, -1.927], [-1.927, 1.362, -1.927], [-5.781, 8.175, 0.0], [-7.708, 4.088, 0.0], [-1.927, 8.175, 0.0], [-3.854, 4.088, 0.0], [1.927, 2.725, 0.0], [-7.708, 9.538, 0.0], [-1.927, 2.725, 0.0], [0.0, 4.088, 0.0], [-7.708, 5.45, 1.927], [-5.781, 6.812, 1.927], [-3.854, 5.45, 1.927], [-1.927, 6.812, 1.927], [0.0, 0.0, 1.927], [-9.634, 6.812, 1.927], [0.0, 5.45, 1.927], [-1.927, 1.362, 1.927], [-5.781, 8.175, 3.854], [-7.708, 4.088, 3.854], [-5.781, 2.725, 3.854], [-3.854, 4.088, 3.854], [1.927, 2.725, 3.854], [-7.708, 9.538, 3.854], [-1.927, 2.725, 3.854], [0.0, 4.088, 3.854], [-7.682, 5.473, 5.759], [-5.761, 6.837, 5.791], [-3.865, 5.435, 5.801], [-1.926, 6.785, 5.809], [-0.008, 0.023, 5.724], [-9.636, 6.809, 5.783], [0.01, 5.439, 5.797], [-1.929, 1.38, 5.799], [-7.731, 9.506, 7.567], [-7.639, 4.091, 7.657], [-3.878, 4.073, 7.739], [0.01, 4.097, 7.754], [-5.74, 8.238, 7.712], [-1.936, 2.777, 7.725], [-9.636, 8.15, 7.741], [-1.924, 8.118, 7.77], [-7.801, 10.928, 9.386], [-7.532, 5.47, 9.536], [-0.002, 5.57, 9.602], [-9.609, 6.632, 9.572], [-3.848, 5.322, 9.746], [-5.664, 6.937, 9.664], [-1.964, 1.51, 9.736], [-2.006, 6.854, 9.848], [-7.967, 9.266, 11.061], [-6.735, 4.272, 11.445], [-0.047, 4.346, 11.691], [-2.01, 5.3, 11.722], [-2.042, 2.798, 11.54], [-5.62, 8.128, 11.767], [-4.401, 4.17, 11.792], [-2.453, 7.692, 11.91], [-9.673, 6.876, 11.911], [2.84, 6.114, 12.117], [-0.15, 7.318, 12.6], [2.135, 3.819, 12.669], [-8.353, 4.957, 12.725], [-6.847, 9.878, 12.775], [-5.943, 5.805, 12.747], [0.045, 2.643, 12.85], [-3.775, 6.09, 12.804], [-0.548, 4.925, 13.872], [-2.987, 4.22, 13.964], [-4.048, 8.286, 13.9], [-5.451, 3.57, 14.013], [-8.811, 7.032, 14.121], [-6.471, 7.718, 14.12], [1.803, 5.691, 14.22], [-11.213, 6.267, 14.266], [-2.217, 6.655, 14.768], [-5.652, 10.036, 14.884], [-1.335, 2.576, 14.934], [1.091, 3.273, 14.912], [-4.704, 5.94, 14.832], [-7.144, 5.285, 14.884], [-8.099, 9.387, 14.965], [0.142, 7.364, 14.908], [0.565, 5.288, 16.281], [-4.229, 3.932, 16.214], [-5.187, 8.002, 16.224], [-9.995, 6.651, 16.313], [2.99, 5.983, 16.375], [-1.806, 4.64, 16.208], [-2.782, 8.658, 16.208], [-7.599, 7.318, 16.303], [2.269, 3.584, 17.124], [-2.544, 2.243, 17.103], [-3.478, 6.319, 17.009], [-8.313, 4.931, 17.082], [-6.867, 9.714, 17.108], [-0.143, 2.914, 17.095], [-1.106, 6.995, 17.053], [-5.905, 5.62, 17.059], [0.339, 0.861, 18.517], [-0.633, 4.947, 18.476], [-5.444, 3.581, 18.441], [-6.401, 7.67, 18.471], [1.796, 5.63, 18.506], [-3.015, 4.281, 18.443], [-3.976, 8.35, 18.44], [-8.785, 6.989, 18.504], [1.065, 3.24, 19.267], [0.099, 7.331, 19.232], [-4.704, 5.973, 19.207], [-5.663, 10.062, 19.262], [-8.076, 9.379, 19.342], [-1.345, 2.565, 19.334], [-2.308, 6.652, 19.286], [-7.107, 5.287, 19.308], [0.587, 5.286, 20.66], [-4.23, 3.929, 20.617], [-5.189, 8.019, 20.636], [-10.006, 6.651, 20.681], [3.005, 5.973, 20.755], [-1.824, 4.612, 20.714], [-2.789, 8.687, 20.699], [-7.595, 7.332, 20.73], [2.27, 3.586, 21.514], [-2.558, 2.222, 21.495], [-3.529, 6.308, 21.464], [-8.322, 4.942, 21.507], [-6.855, 9.728, 21.523], [-0.122, 2.903, 21.518], [-1.088, 6.99, 21.469], [-5.911, 5.626, 21.478], [0.378, 0.866, 22.946], [-0.62, 4.938, 22.891], [-5.448, 3.586, 22.85], [-6.378, 7.686, 22.871], [1.799, 5.625, 22.895], [-3.025, 4.262, 22.867], [-4.0, 8.351, 22.888], [-8.802, 6.992, 22.885], [1.075, 3.224, 23.734], [0.096, 7.324, 23.668], [-4.744, 5.971, 23.649], [-5.65, 10.051, 23.767], [-8.079, 9.377, 23.722], [-1.345, 2.561, 23.728], [-2.316, 6.637, 23.644], [-7.121, 5.29, 23.72]]}}, {"contact_face": "(110)", "contact_strains_percent": [6.7, 2.5], "area_angstrom2": 63.0, "formula": "Ga38Mo16Ni61P43", "electron_barrier_eV": 1.24, "hole_barrier_eV": 0.99, "interface_energy_J_per_m2": 0.36, "k_mesh": [4, 4, 1], "largest_force_eV_per_angstrom": 0.101, "relaxation_settled": true, "thickest_mixed_layer_angstrom": 1.8, "contact_atoms": 77, "contact_atoms_over_3.6_angstrom_from_the_semiconductors": 41, "structure_from_the_learned_potential": {"lattice_angstrom": [[3.854, 5.45, 0.0], [-7.707, 5.45, 0.0], [-2.517, 2.883, 39.465]], "species": ["Ni", "Ni", "Ni", "Ni", "Mo", "Mo", "Mo", "Mo", "Ni", "Ni", "Ni", "Ni", "P", "Ni", "Ni", "Ni", "P", "P", "P", "Ni", "Ni", "Ni", "Ga", "Ni", "Ni", "P", "Ga", "Ga", "Ga", "P", "P", "P", "Ga", "P", "P", "Ga", "Ga", "Ga", "Ga", "Ga", "P", "P", "P", "Ga", "P", "Ga", "P", "Ga", "P", "Ga", "P", "Ga", "P", "Ga", "P", "Ga", "P", "Ga", "P", "Ga", "P", "Ga", "P", "Ga", "P", "Ga", "P", "Ga", "P", "Ga", "P", "Ga", "P", "Ga", "P", "Ga", "P", "Ga", "P", "Ga", "P", "Ga", "P", "Ga", "P", "P", "P", "P", "Ga", "Ga", "Ga", "Ga", "Ga", "Ga", "P", "P", "P", "Ni", "Ni", "Ni", "Ni", "P", "P", "Ga", "Ni", "P", "Ni", "Ni", "Ni", "Ni", "Ni", "Ni", "Ni", "Ni", "Mo", "Mo", "Mo", "Mo", "Ni", "Ni", "Ni", "Ni", "Ni", "Ni", "Ni", "Ni", "Ni", "Ni", "Ni", "Ni", "Mo", "Mo", "Mo", "Mo", "Ni", "Ni", "Ni", "Ni", "Ni", "Ni", "Ni", "Ni", "Ni", "Ni", "Ni", "Ni", "Mo", "Mo", "Mo", "Mo", "Ni", "Ni", "Ni", "Ni", "Ni", "Ni", "Ni", "Ni"], "cartesian_positions_angstrom": [[-4.365, 9.946, -16.958], [-1.235, 3.728, -16.854], [-0.608, 7.37, -16.796], [-5.272, 6.421, -16.756], [-3.839, 4.386, -16.008], [-3.178, 7.722, -15.966], [0.861, 5.244, -15.973], [-0.022, 1.439, -15.94], [-1.626, 5.62, -15.427], [-2.457, 2.393, -15.324], [-5.715, 8.496, -15.336], [-2.393, 10.052, -15.286], [3.174, 4.783, -14.782], [-0.468, 3.6, -14.505], [-0.979, 7.977, -14.365], [-4.941, 6.55, -14.174], [-2.819, 6.499, -13.857], [0.656, 6.517, -13.849], [0.848, 2.076, -13.65], [-2.984, 4.267, -13.601], [-1.065, 1.053, -13.336], [-3.425, 8.57, -13.272], [-5.426, 4.605, -13.049], [1.461, 4.314, -13.041], [-1.024, 5.648, -12.958], [-4.241, 10.223, -11.957], [-5.235, 7.825, -11.836], [-1.622, 7.627, -11.658], [-1.708, 2.591, -11.625], [-0.113, 4.311, -11.5], [-3.789, 3.873, -11.472], [-5.728, 6.794, -9.767], [-3.898, 10.952, -9.71], [1.92, 6.872, -9.569], [-1.979, 6.742, -9.537], [-3.855, 5.336, -9.602], [0.026, 5.49, -9.509], [-5.75, 8.177, -7.787], [-1.954, 8.174, -7.681], [-1.917, 2.748, -7.654], [-3.841, 9.568, -7.781], [-3.873, 4.056, -7.651], [0.029, 4.069, -7.659], [-3.864, 5.456, -5.761], [-1.933, 6.801, -5.771], [-7.701, 5.452, -5.797], [-5.773, 6.828, -5.825], [0.014, 5.454, -5.759], [-1.917, 1.358, -5.762], [-1.927, 8.175, -3.854], [-3.854, 4.088, -3.854], [-5.781, 8.175, -3.854], [-3.854, 9.538, -3.854], [-1.927, 2.725, -3.854], [0.0, 4.088, -3.854], [-3.854, 5.45, -1.927], [-1.927, 6.812, -1.927], [-7.708, 5.45, -1.927], [-5.781, 6.812, -1.927], [0.0, 5.45, -1.927], [-1.927, 1.362, -1.927], [-1.927, 8.175, 0.0], [-3.854, 4.088, 0.0], [-5.781, 8.175, 0.0], [-3.854, 9.538, 0.0], [-1.927, 2.725, 0.0], [0.0, 4.088, 0.0], [-3.854, 5.45, 1.927], [-1.927, 6.812, 1.927], [-7.708, 5.45, 1.927], [-5.781, 6.812, 1.927], [0.0, 5.45, 1.927], [-1.927, 1.362, 1.927], [-1.927, 8.175, 3.854], [-3.854, 4.088, 3.854], [-5.781, 8.175, 3.854], [-3.854, 9.538, 3.854], [-1.927, 2.725, 3.854], [0.0, 4.088, 3.854], [-3.862, 5.447, 5.763], [-1.935, 6.805, 5.783], [-7.716, 5.458, 5.768], [-5.776, 6.794, 5.786], [0.008, 5.462, 5.763], [-1.931, 1.384, 5.806], [0.036, 4.054, 7.641], [-3.905, 4.098, 7.695], [-3.841, 9.515, 7.682], [-1.942, 2.782, 7.728], [-5.774, 8.137, 7.715], [-1.911, 8.13, 7.741], [3.605, 5.41, 9.564], [0.285, 5.265, 9.633], [-3.91, 5.399, 9.644], [-1.862, 6.559, 9.538], [1.874, 7.07, 9.773], [-5.782, 7.323, 9.993], [-0.128, 1.921, 11.064], [1.732, 3.776, 11.075], [-5.907, 5.487, 11.125], [-4.025, 7.479, 11.532], [-3.888, 9.739, 11.667], [-4.05, 4.093, 11.672], [-1.315, 7.04, 11.719], [-2.7, 2.33, 11.774], [-0.144, 4.07, 12.136], [2.326, 5.617, 12.68], [-2.086, 9.008, 12.658], [-2.184, 4.759, 12.67], [-6.156, 7.44, 12.809], [-4.572, 5.477, 13.376], [-0.944, 2.496, 13.486], [-0.126, 6.028, 13.455], [-4.231, 8.843, 13.634], [-7.228, 5.804, 14.156], [-2.645, 6.867, 14.111], [-3.531, 3.064, 14.11], [1.132, 3.955, 14.28], [1.779, 6.403, 14.982], [-1.371, 4.508, 14.992], [-5.198, 7.207, 15.047], [-2.065, 9.214, 15.04], [0.0, 2.318, 15.757], [-3.808, 5.11, 15.677], [-0.699, 6.945, 15.731], [-4.563, 9.736, 15.829], [0.602, 4.807, 16.544], [-3.195, 7.552, 16.49], [-2.512, 2.922, 16.463], [-6.359, 5.659, 16.537], [2.726, 6.227, 17.323], [-1.063, 8.97, 17.278], [-1.894, 5.383, 17.271], [-5.723, 8.129, 17.302], [-0.516, 3.219, 18.051], [-4.344, 5.985, 18.0], [0.252, 6.799, 18.038], [-3.577, 9.516, 18.06], [1.586, 4.643, 18.839], [-2.272, 7.409, 18.795], [-2.938, 3.756, 18.822], [-6.794, 6.505, 18.834], [-1.672, 1.619, 19.641], [-5.459, 4.389, 19.591], [-0.871, 5.184, 19.58], [-4.707, 7.909, 19.596], [0.473, 3.01, 20.362], [-3.321, 5.784, 20.322], [-0.31, 7.649, 20.345], [-4.091, 10.39, 20.353], [1.111, 5.413, 21.129], [-2.705, 8.271, 21.154], [-1.991, 3.628, 21.117], [-5.83, 6.364, 21.165], [-0.624, 1.394, 21.898], [-4.483, 4.229, 21.878], [-1.38, 6.012, 21.874], [-5.216, 8.778, 21.858]]}, "structure_relaxed_in_r2scan": {"lattice_angstrom": [[3.854, 5.45, 0.0], [-7.707, 5.45, 0.0], [-2.496, 2.857, 39.463]], "species": ["Ni", "Ni", "Ni", "Ni", "Mo", "Mo", "Mo", "Mo", "Ni", "Ni", "Ni", "Ni", "P", "Ni", "Ni", "Ni", "P", "P", "P", "Ni", "Ni", "Ni", "Ga", "Ni", "Ni", "P", "Ga", "Ga", "Ga", "P", "P", "P", "Ga", "P", "P", "Ga", "Ga", "Ga", "Ga", "Ga", "P", "P", "P", "Ga", "P", "Ga", "P", "Ga", "P", "Ga", "P", "Ga", "P", "Ga", "P", "Ga", "P", "Ga", "P", "Ga", "P", "Ga", "P", "Ga", "P", "Ga", "P", "Ga", "P", "Ga", "P", "Ga", "P", "Ga", "P", "Ga", "P", "Ga", "P", "Ga", "P", "Ga", "P", "Ga", "P", "P", "P", "P", "Ga", "Ga", "Ga", "Ga", "Ga", "Ga", "P", "P", "P", "Ni", "Ni", "Ni", "Ni", "P", "P", "Ga", "Ni", "P", "Ni", "Ni", "Ni", "Ni", "Ni", "Ni", "Ni", "Ni", "Mo", "Mo", "Mo", "Mo", "Ni", "Ni", "Ni", "Ni", "Ni", "Ni", "Ni", "Ni", "Ni", "Ni", "Ni", "Ni", "Mo", "Mo", "Mo", "Mo", "Ni", "Ni", "Ni", "Ni", "Ni", "Ni", "Ni", "Ni", "Ni", "Ni", "Ni", "Ni", "Mo", "Mo", "Mo", "Mo", "Ni", "Ni", "Ni", "Ni", "Ni", "Ni", "Ni", "Ni"], "cartesian_positions_angstrom": [[-4.357, 9.983, -16.999], [-1.256, 3.778, -16.882], [-0.613, 7.402, -16.826], [-5.256, 6.439, -16.754], [-3.829, 4.424, -16.0], [-3.201, 7.778, -15.934], [0.886, 5.276, -15.978], [-0.024, 1.422, -15.911], [-1.623, 5.672, -15.43], [-2.468, 2.407, -15.33], [-5.776, 8.546, -15.351], [-2.358, 10.063, -15.274], [3.209, 4.749, -14.799], [-0.499, 3.645, -14.527], [-1.002, 8.011, -14.39], [-4.994, 6.632, -14.155], [-2.881, 6.488, -13.873], [0.633, 6.545, -13.852], [0.777, 2.112, -13.679], [-2.918, 4.208, -13.591], [-1.101, 1.031, -13.331], [-3.395, 8.603, -13.242], [-5.368, 4.649, -13.055], [1.489, 4.229, -12.992], [-1.058, 5.68, -12.994], [-4.266, 10.222, -11.961], [-5.195, 7.735, -11.875], [-1.64, 7.63, -11.681], [-1.703, 2.568, -11.604], [-0.159, 4.336, -11.538], [-3.792, 3.846, -11.463], [-5.727, 6.785, -9.765], [-3.896, 10.927, -9.715], [1.924, 6.848, -9.554], [-1.977, 6.745, -9.535], [-3.848, 5.333, -9.608], [0.019, 5.48, -9.528], [-5.749, 8.166, -7.787], [-1.952, 8.168, -7.679], [-1.917, 2.746, -7.66], [-3.841, 9.56, -7.771], [-3.871, 4.055, -7.656], [0.028, 4.068, -7.669], [-3.866, 5.45, -5.769], [-1.933, 6.799, -5.766], [-7.705, 5.448, -5.803], [-5.776, 6.825, -5.818], [0.011, 5.448, -5.767], [-1.921, 1.36, -5.762], [-1.927, 8.175, -3.854], [-3.854, 4.088, -3.854], [-5.781, 8.175, -3.854], [-3.854, 9.538, -3.854], [-1.927, 2.725, -3.854], [0.0, 4.088, -3.854], [-3.854, 5.45, -1.927], [-1.927, 6.812, -1.927], [-7.708, 5.45, -1.927], [-5.781, 6.812, -1.927], [0.0, 5.45, -1.927], [-1.927, 1.362, -1.927], [-1.927, 8.175, 0.0], [-3.854, 4.088, 0.0], [-5.781, 8.175, 0.0], [-3.854, 9.538, 0.0], [-1.927, 2.725, 0.0], [0.0, 4.088, 0.0], [-3.854, 5.45, 1.927], [-1.927, 6.812, 1.927], [-7.708, 5.45, 1.927], [-5.781, 6.812, 1.927], [0.0, 5.45, 1.927], [-1.927, 1.362, 1.927], [-1.927, 8.175, 3.854], [-3.854, 4.088, 3.854], [-5.781, 8.175, 3.854], [-3.854, 9.538, 3.854], [-1.927, 2.725, 3.854], [0.0, 4.088, 3.854], [-3.852, 5.441, 5.766], [-1.928, 6.81, 5.783], [-7.71, 5.455, 5.77], [-5.767, 6.787, 5.773], [0.01, 5.456, 5.771], [-1.926, 1.379, 5.804], [0.056, 4.021, 7.627], [-3.892, 4.101, 7.695], [-3.829, 9.514, 7.679], [-1.939, 2.765, 7.738], [-5.742, 8.116, 7.709], [-1.894, 8.124, 7.749], [3.588, 5.38, 9.579], [0.288, 5.242, 9.617], [-3.872, 5.406, 9.652], [-1.802, 6.535, 9.523], [1.868, 7.059, 9.789], [-5.756, 7.349, 10.003], [-0.093, 1.928, 11.032], [1.744, 3.796, 11.078], [-5.884, 5.502, 11.098], [-4.06, 7.542, 11.57], [-3.896, 9.821, 11.714], [-4.039, 4.101, 11.678], [-1.363, 7.07, 11.721], [-2.709, 2.335, 11.769], [-0.142, 4.089, 12.122], [2.276, 5.635, 12.718], [-2.104, 9.046, 12.667], [-2.185, 4.761, 12.692], [-6.174, 7.421, 12.813], [-4.559, 5.49, 13.387], [-0.938, 2.517, 13.477], [-0.156, 6.017, 13.442], [-4.254, 8.844, 13.646], [-7.238, 5.816, 14.174], [-2.652, 6.893, 14.088], [-3.582, 3.078, 14.091], [1.134, 3.954, 14.292], [1.757, 6.41, 15.002], [-1.367, 4.511, 15.012], [-5.222, 7.22, 15.068], [-2.083, 9.222, 15.065], [-0.038, 2.328, 15.754], [-3.818, 5.104, 15.693], [-0.719, 6.942, 15.722], [-4.584, 9.737, 15.842], [0.605, 4.807, 16.555], [-3.187, 7.536, 16.488], [-2.537, 2.942, 16.459], [-6.377, 5.663, 16.55], [2.744, 6.22, 17.331], [-1.061, 8.957, 17.277], [-1.911, 5.395, 17.274], [-5.756, 8.136, 17.316], [-0.524, 3.212, 18.062], [-4.346, 5.984, 18.012], [0.24, 6.813, 18.038], [-3.586, 9.506, 18.071], [1.579, 4.654, 18.836], [-2.28, 7.41, 18.796], [-2.935, 3.764, 18.81], [-6.79, 6.502, 18.841], [-1.671, 1.628, 19.635], [-5.442, 4.399, 19.583], [-0.87, 5.212, 19.566], [-4.707, 7.926, 19.597], [0.495, 3.012, 20.358], [-3.306, 5.782, 20.32], [-0.317, 7.686, 20.35], [-4.106, 10.418, 20.35], [1.124, 5.394, 21.138], [-2.682, 8.273, 21.144], [-1.981, 3.648, 21.107], [-5.842, 6.388, 21.168], [-0.605, 1.423, 21.888], [-4.479, 4.283, 21.883], [-1.372, 6.037, 21.855], [-5.198, 8.802, 21.869]]}}], "notes_on_the_results": {"notes": ["in cell 4 the two interfaces together are rich in the semiconductor's anions, as the search could choose among a face's endings and add atoms; a real contact with fewer to draw on could have another barrier", "in 2 of its 4 cells the two crystals have mixed, so the interface isn't abrupt: the barrier there is that of the mixed layer found, and not of the contact's own crystal and face, and the interface energy includes the heat of that reaction, as far as this thin cell and short search let it go", "the search could add or remove atoms at the chemical potentials given, as if from a reservoir, and the interface energy includes what that gained; had the two crystals been their only source, with pure elements left over, the same cells would give 0.90 J/m², or less if those elements reacted in turn"]}, "run_times": ["structure search with the learned potential PET-MAD, 8 runs (158 to 282 atoms): 597 to 1,320 s each on 16 vCPUs (AMD EPYC, Intel Xeon).", "r²SCAN relaxation in our DFT code, 3 runs (158 to 218 atoms): 155 to 657 s each on 16 vCPUs (AMD EPYC).", "r²SCAN single point in our DFT code (194 atoms): 532 s on 60 vCPUs (AMD EPYC).", "r²SCAN relaxation in our DFT code (235 atoms): 180 s on 60 vCPUs (AMD EPYC).", "r²SCAN single point in our DFT code, 2 runs (218 to 235 atoms): 179 to 215 s each on 60 vCPUs (AMD EPYC).", "r²SCAN single point in our DFT code (158 atoms): 416 s on 16 vCPUs (AMD EPYC)."]}